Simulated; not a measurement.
{"title": "Selective deposition: MoO₂Cl₂ [dichlorodioxomolybdenum] on a layer of the inhibitor benzotriazole on bare TiN(100)", "layer": {"each_molecule_binds_by": "benzotriazole → C₆H₄N₃* + ½ H₂", "molecules_in_the_full_cell": 9, "molecules_per_nm2": 5.0, "note": "The layer is taken as given here, whether or not it would form and last at a process's temperature."}, "notation": "A star marks what is bound to the surface, and an inhibitor's group is written as its formula in square brackets.", "series": [{"series": "Selective deposition: MoO₂Cl₂ [dichlorodioxomolybdenum] on a layer of benzotriazole on each surface", "what_changes": "the surface"}, {"series": "Selective deposition: each precursor on a layer of benzotriazole on bare TiN(100)", "what_changes": "the precursor"}, {"series": "Selective deposition: MoO₂Cl₂ [dichlorodioxomolybdenum] on a layer of each inhibitor on bare TiN(100)", "what_changes": "the inhibitor"}], "method": {"slab": "The slab was cut from the bulk crystal, with 4 atomic layers. The lowest 2 are held at the bulk's places. Its pattern was then repeated in a wider cell. Learned potentials proposed the layer's packing. For this record DFT relaxed all but the 80 held atoms of the slab's 277 (Ti₈₀C₅₄H₃₆N₁₀₇), in a periodic cell of 13.36 by 13.36 Å at 90° (1.78 nm²) that is 30 Å high. Those atoms and that height are the full layer's.", "dft": "Plane-wave PAW DFT, with a cutoff of 540 eV (around which the plane waves fade out), a 2×2 mesh of k-points shifted from Γ by 0.5 and 0.5 of a step, Gaussian smearing of 0.2 eV and a dipole correction. Each gas is one molecule in a box, at the same cutoff. Structures were converged on r²SCAN+rVV10's own forces, to 0.05 eV/Å, or at worst 0.1, unless a doubt says otherwise, by our optimiser, in which a learned potential only chooses the next point. Each energy is then a single point with a search for lower electronic states, magnetic ones included. The values in optB88-vdW and rev-vdW-DF2 are such single points on r²SCAN+rVV10's structures, and not those methods' own minima or saddles.", "search": "The structures were proposed by the potential PET-MAD (PET-MAD-S 1.6, learned from r²SCAN without spin), with D3(BJ) added. For binding, the whole precursor was dropped on the layer from up to 40 starts, and the lowest were briefly annealed with the layer. A reaction's own start counts as bound too, unless the potential's way in to it has a hump that would hinder it. A lower start behind such a hump is noted, or listed as a reaction if it binds by over 1.8 eV. Each search's energies count from the lowest, in DFT, of a few forms of the layer alone, among them any lower one that it had itself made. These reactions were searched, unless a note says otherwise: the sort that is fastest on the clean face and up to two others, at the roomiest places that the layer leaves, and the likeliest of a few sorts of attack on the inhibitor. For each, the precursor was lowered into the layer from up to 40 starts, held with its bonds half made, and annealed. The lowest structures were climbed to saddles, or scanned along those bonds. Where the top was low, the precursor was also drawn back out by stages, to look for a higher point on its way in. DFT then converged the best path's top and its products, but didn't follow the path between them. A saddle has a negative curvature in DFT along the reacting bonds, and may have soft unstable motions besides. Where none was reached, the top is a structure that springs held, without the springs' energy, which can lie above or below the true saddle. Where the way in has a top too, the values are for the one whose free energy at 500 K is estimated to be higher, and each rate takes whichever is higher by its own method and temperature. A second learned potential also annealed some of the best structures, and its structure is used where DFT found that clearly lower. A lower pose or path, or another reaction altogether, may exist.", "warnings": "The optimiser's points go through the program's interface for dynamics, which can warn of a trajectory's energy whenever the search jumps to an unrelated structure. A real change of electronic state at a given structure shows against its single point, and is then listed as a doubt.", "states": "All of these are r²SCAN+rVV10's, unless a key names another method. An atom's number is its place in the cell, and a bonded neighbour is any atom within about 1.3 times the sum of the covalent radii, which at a saddle can be a mere contact. Energies count from the surface before the step, with any arriving gas far away. Atoms' moments are Hirshfeld's. The dipole is the whole cell's, and is positive where its positive end is on top. The room above a site is the mean distance to the inhibitors' nearest heavy atom from points 1.5, 3 and 4.5 Å above it, each counted up to 6 Å. Positions are those of the precursor and the atoms that hold it, with the vacuum along +z.", "rates": "Rates are by transition-state theory, from each named method's energies on r²SCAN+rVV10's structures, with a value for each temperature. The spread is the range of the methods' logarithms. rev-vdW-DF2 and optB88-vdW are close kin, so their agreement shows little. Gases are ideal, with their translation, rigid rotation, symmetry number and spin. Vibrations from the clean face are r²SCAN+rVV10's harmonic ones for the same sort of state without the inhibitor, so they leave out any entropy that crowding takes. Estimated vibrations come from a rule of ours, which turns a gas's rigid motions into soft vibrations and is fitted to calculated ones, so their prefactors are only typical ones. On 919 calculated states, most of them outside that fit, it misses the free energy's thermal part by 12% on average (about 13-fold in a rate at 280 °C), and by far more with bulky ligands, so it's shifted to match a like calculated state where there is one. Every site is taken to cover 0.2 nm², to match the calculated one, to ignore its neighbours and to trap each molecule that strikes it while it's empty. Desorption follows from that by detailed balance. “At once” marks a constant over kT/h, about 10¹³ s⁻¹, where this theory fails and no spread is given. A reaction's rate is how fast an unreacted site is converted for good, if that were its only reaction. A product can fall back until its by-product leaves, or until a further step uses it up, which is assumed to take a second. Only the time that a site spends unreacted is counted, so a rate can exceed that step's. The rate includes the wait for a molecule, so it can't exceed the collisions, and methods that all reach that limit may still differ on the barrier. Tunnelling, other conformers and a weakly bound molecule's free gliding are left out, so the spread isn't the whole error. These are single steps on an ideal face, and not rates of growth."}, "known_errors": ["This method's transition states missed our check against measurements: r²SCAN+rVV10 put 18 of 19, mostly of small molecules on silicon and metals, lower against the gas than experiments do, and was off by 0.38 eV on average (76% of their mean size, or 3.7 decades in a rate at 250 °C), and rev-vdW-DF2 by 0.30 eV (59%). A second check judged r²SCAN+rVV10's mean errors by pass marks that we fixed beforehand. Its measurements are mostly of small molecules, and its desorptions mostly of weakly bound ones, near 200 K. The 55 free-energy barriers to desorption from metals were 22% off, mostly too high, which passes, but is no better than guessing one value for all (rev-vdW-DF2 was 30% off, mostly too low, and misses). Without Au and Ag r²SCAN+rVV10's error is 32%, which would miss. The 31 on bare oxides and graphite were 18% off, which passes (rev-vdW-DF2 was 29% off, and misses). The 20 prefactors of desorption were 1.5 decades off, mostly too high, which only just passes, but is no better than guessing one value for all. The 16 free-energy barriers to a first reaction on metals were 26% off, mostly too low, which misses (rev-vdW-DF2 was 26% off, mostly too low, and misses). The 14 free-energy barriers to a layer's decomposition on metals were 51% off, mostly too high, which misses, and is no better than guessing one value for all (rev-vdW-DF2 was 50% off, and misses). The worst was four times too high, in a perfect layer that left its fragments no free site, and 3 more layers gave no value. The 10 chances that a precursor reacts at a collision were 4.2 decades off, too high in 8, which misses, and is no better than guessing one value for all (rev-vdW-DF2 was 4.0 decades off, too high in 8, and misses). About half of those references are our estimates from the dose that saturates a face, whereas the calculation is for its best site. The 12 chances that H₂ or CH₄ reacts at a collision with a metal were 1.6 decades off, too high in 12, which passes (rev-vdW-DF2 was 1.0 decades off, too high in 10, and passes). The 43 full layers' densities were 27% off, which misses. On metals the outcome was right for 42 of 43 molecules that react on heating, and 18 of 27 that leave whole, which misses. Another 5 of its slowest cases hadn't ended. No rate was checked for a precursor of Mo, Ru or Hf, on a native oxide, or for any precursor on a layer.", "The layer is one packing in a small periodic cell, on an ideal slab, and a missing molecule repeats in every cell. A real layer has a range of gaps, and boundaries and dirt, and can spread aside to make room. A co-reactant can also change it, as by hydrolysing a silane's remaining ligands. So these numbers don't say whether a real film grows. No barrier in a layer has been checked against a measurement.", "Forty cases on layers were searched again, from another seed and with twice the effort. In r²SCAN+rVV10, 76 bound states moved by 0.06 eV on average (5% of the binding), and three were lower by 0.2 to 0.9 eV. 126 reactions' tops moved by 0.15 eV (13% of their mean distance from the gas's level): 12 were lower by 0.2 to 1.3 eV, and 14 higher by 0.2 to 1.0. So the fastest rate at 250 °C moved over a hundredfold on 17 of 75 faces. Both searches share their potentials and their rules for sites, and can miss the same path.", "Outside the rates, energies are electronic ones, extrapolated to no smearing, with no zero-point, thermal or entropy terms and no spin–orbit coupling. They hold for this slab and coverage, and the slab's size wasn't varied for this case.", "These are calculated steps on ideal slabs, and no forecast of whether or where a film grows, even where the methods agree. A rule that we built on such steps called 22 of 50 published cases of selective deposition rightly (44%), where always saying “no selectivity” gets 25."], "on_the_full_layer": {"the_layer_alone": {"room_above_the_roomiest_site_Å": 2.3, "work_function_eV": 3.77, "dipole_e_Å": -1.28}, "binding": {"doubts": ["Some of these results are doubtful; see the notes after them."], "value": {"quantity": "adsorption energy of the whole precursor, which is negative where it binds", "eV": {"r²SCAN+rVV10": -0.48, "optB88-vdW": -0.56, "rev-vdW-DF2": -0.41}, "agreement": "The slab's 3 methods with dispersion agree on the sign, and span 0.15 eV, or 31% of r²SCAN+rVV10's value."}, "held_by": "no bond or hydrogen bond, going by distances", "shortest_distances_Å": {"its O to an inhibitor's H": 2.5}, "height_of_its_Mo_above_the_undisturbed_layer's_highest_heavy_atom_Å": 2.9, "bader_charge_of_the_bound_molecule_e": -0.27, "notes": ["optB88-vdW's values are less sure, since the program warned of the bound precursor (density in vacuum).", "rev-vdW-DF2's values are less sure, since the program warned of the bound precursor (density in vacuum)."], "notes_on_the_results": {"doubts": ["The program warned of the electronic state or energy of the bound precursor (density in vacuum)."]}}, "reactions": [{"sort": "scission of its Mo–Cl bond", "equation": "MoO₂Cl₂ → MoO₂Cl* + Cl*", "outcome": "DFT converged a saddle, which in the learned potential leads from the whole precursor to the products. On the way in between the inhibitors, the potential found no hump that lay above both its own top of the reaction and a level 1.1 eV under the gas.", "doubts": ["Some of these results are doubtful; see the notes after them."], "values": [{"quantity": "energy of the saddle, from the layer and the gas apart", "eV": {"r²SCAN+rVV10": 2.24, "optB88-vdW": 2.39, "rev-vdW-DF2": 2.59}, "agreement": "The slab's 3 methods with dispersion agree on the sign, and span 0.35 eV, or 16% of r²SCAN+rVV10's value."}, {"quantity": "barrier, from the bound precursor to the saddle", "eV": {"r²SCAN+rVV10": 2.72, "optB88-vdW": 2.95, "rev-vdW-DF2": 3.0}, "agreement": "The slab's 3 methods with dispersion span 0.28 eV, or 10% of r²SCAN+rVV10's value."}, {"quantity": "that top less the same reaction's on the clean face, each from its own reactants apart, in its own cell and at its own best site, which needn't be the same one", "eV": {"r²SCAN+rVV10": 6.19, "optB88-vdW": 5.87, "rev-vdW-DF2": 5.84}, "agreement": "The slab's 3 methods with dispersion agree on the sign, and span 0.35 eV, or 6% of r²SCAN+rVV10's value."}, {"quantity": "reaction energy with all the products on the surface, from the layer and the gas apart", "eV": {"r²SCAN+rVV10": 0.63, "optB88-vdW": 0.7, "rev-vdW-DF2": 0.9}, "agreement": "The slab's 3 methods with dispersion agree on the sign, and span 0.27 eV, or 43% of r²SCAN+rVV10's value."}], "states": [{"state": "the reaction's top", "energy_eV": 2.24, "lengths_Å": {"Mo278–Cl282": 2.9, "Cl282–Ti121": 2.94}, "height_of_its_Mo_above_the_undisturbed_layer's_highest_heavy_atom_Å": -0.4, "bonded_neighbours_Å": {"Ti121": "N101 2.09, N151 2.10, N156 2.11, N157 2.12, N150 2.14, Cl282 2.94", "Mo278": "O279 1.68, O280 1.68, Cl281 2.32, Cl282 2.90, C189 2.45", "Cl282": "Mo278 2.90, Ti121 2.94"}, "bader_charges_e": {"Ti121": 1.92, "Mo278": 2.27, "Cl282": -0.72}, "moments_muB": {"cell": 0.61, "Ti121": 0.02, "Mo278": 0.44, "Cl282": 0.01}, "work_function_eV": 4.21, "dipole_e_Å": -1.72}, {"state": "the products on the surface", "energy_eV": 0.63, "lengths_Å": {"Mo278–Cl282": 5.81, "Cl282–Ti121": 2.32}, "height_of_its_Mo_above_the_undisturbed_layer's_highest_heavy_atom_Å": 1.7, "bonded_neighbours_Å": {"Ti121": "N151 2.11, N156 2.13, N150 2.13, N101 2.14, N157 2.15, Cl282 2.32", "Mo278": "O280 1.70, O279 1.70, H197 2.08, C188 2.28, Cl281 2.31", "Cl282": "Ti121 2.32"}, "bader_charges_e": {"Ti121": 1.96, "Mo278": 2.21, "Cl282": -0.65}, "moments_muB": {"cell": 0.99, "Ti121": 0.0, "Mo278": 0.61, "Cl282": 0.0}, "work_function_eV": 4.65, "dipole_e_Å": -2.16}], "positions_Å": {"the reaction's top": "N101 0.00 -0.02 10.29; Ti121 0.01 -0.03 12.38; N150 -2.01 0.67 12.43; N151 0.69 1.95 12.23; N156 -0.68 -2.02 12.44; N157 2.03 -0.68 12.39; C189 0.04 2.87 17.76; Mo278 0.42 0.48 18.15; O279 -0.26 -1.04 17.96; O280 1.97 0.29 18.77; Cl281 -0.72 1.00 20.11; Cl282 0.53 0.18 15.26"}, "notes_on_the_results": {"doubts": ["The single point of the reaction's top lies 0.08 eV below the run that made its structure, so the two are probably in different electronic states."]}}, {"sort": "an attack at the N that anchors the inhibitor, with a ligand going to the face's Ti", "equation": "[C₆H₄N₃]* + MoO₂Cl₂ → Cl* + [C₆H₄N₃]MoO₂Cl*", "outcome": "Its products didn't keep their bonds as DFT relaxed them."}], "rates": {"celsius": [250, 400, 550], "gas_pressure_Pa": 10, "log10_collisions_with_a_site_per_second": [4.2, 4.2, 4.1], "the_whole_molecule": {"vibrations": "estimated", "entropy_of_adsorption_J_per_mol_K_at_400_C_and_1_bar": -163, "desorption": {"log10_rate_constant_per_second": {"r²SCAN+rVV10": ["at once", "at once", "at once"], "rev-vdW-DF2": ["at once", "at once", "at once"], "optB88-vdW": [12.4, "at once", "at once"]}}, "log10_share_of_sites_taken_if_it_did_not_react": {"r²SCAN+rVV10": [-8.9, -9.8, -10.2], "rev-vdW-DF2": [-9.6, -10.3, -10.7], "optB88-vdW": [-8.2, -9.2, -9.8], "spread": [1.4, 1.1, 0.9]}}, "reactions": [{"equation": "MoO₂Cl₂ → MoO₂Cl* + Cl*", "note": "By r²SCAN+rVV10 at 550 °C its product mostly falls back, so its rate rests on the assumed further step, and would be higher if that is quicker.", "vibrations": "from the clean face and estimated", "over_its_transition_state_from_the_bound_molecule": {"log10_prefactor_per_second_at_400_C": 10.5, "arrhenius_activation_energy_eV_at_400_C": {"r²SCAN+rVV10": 2.7, "rev-vdW-DF2": 2.98, "optB88-vdW": 2.93}, "log10_rate_constant_per_second": {"r²SCAN+rVV10": [-15.5, -9.7, -6.0], "rev-vdW-DF2": [-18.2, -11.8, -7.7], "optB88-vdW": [-17.7, -11.4, -7.4], "spread": [2.7, 2.1, 1.7]}}, "log10_reverse_rate_constant_per_second": {"r²SCAN+rVV10": [-3.3, 0.2, 2.4], "rev-vdW-DF2": [-4.1, -0.5, 1.8], "optB88-vdW": [-4.0, -0.4, 1.9], "spread": [0.8, 0.7, 0.6]}, "log10_rate_of_first_reaching_its_product_per_site_per_second": {"r²SCAN+rVV10": [-24.4, -19.4, -16.2], "rev-vdW-DF2": [-27.8, -22.1, -18.4], "optB88-vdW": [-25.9, -20.6, -17.2], "spread": [3.4, 2.7, 2.2]}, "log10_rate_per_site_per_second": {"r²SCAN+rVV10": [-24.4, -19.8, -18.6], "rev-vdW-DF2": [-27.8, -22.2, -20.2], "optB88-vdW": [-25.9, -20.7, -19.0], "spread": [3.4, 2.4, 1.6]}}]}}, "on_the_layer_with_one_molecule_missing": {"the_layer_alone": {"room_above_the_roomiest_site_Å": 2.6, "work_function_eV": 3.8, "dipole_e_Å": -1.3}, "binding": {"doubts": ["Some of these results are doubtful; see the notes after them."], "value": {"quantity": "adsorption energy of the whole precursor, which is negative where it binds", "eV": {"r²SCAN+rVV10": -0.44, "optB88-vdW": -0.51, "rev-vdW-DF2": -0.37}, "agreement": "The slab's 3 methods with dispersion agree on the sign, and span 0.14 eV, or 32% of r²SCAN+rVV10's value."}, "held_by": "no bond or hydrogen bond, going by distances", "shortest_distances_Å": {"its O to an inhibitor's H": 2.48}, "height_of_its_Mo_above_the_undisturbed_layer's_highest_heavy_atom_Å": 2.7, "bader_charge_of_the_bound_molecule_e": -0.26, "notes": ["optB88-vdW's values are less sure, since the program warned of the bound precursor (density in vacuum).", "rev-vdW-DF2's values are less sure, since the program warned of the bound precursor (density in vacuum)."], "notes_on_the_results": {"doubts": ["The whole precursor binds more strongly once it has entered between the inhibitors, which is listed as a reaction.", "The program warned of the electronic state or energy of the bound precursor (density in vacuum)."]}}, "reactions": [{"sort": "scission of its Mo–Cl bond", "equation": "MoO₂Cl₂ → MoO₂Cl* + Cl*", "outcome": "Its products didn't keep their bonds as DFT relaxed them."}, {"sort": "an attack at the N that anchors the inhibitor, with a ligand going to the face's Ti", "equation": "[C₆H₄N₃]* + MoO₂Cl₂ → Cl* + [C₆H₄N₃]MoO₂Cl*", "outcome": "DFT converged a saddle. On the way in between the inhibitors, the potential found no hump that lay above both its own top of the reaction and a level 1.1 eV under the gas.", "doubts": ["Some of these results are doubtful; see the notes after them."], "values": [{"quantity": "energy of the saddle, from the layer and the gas apart", "eV": {"r²SCAN+rVV10": 0.91, "optB88-vdW": 1.15, "rev-vdW-DF2": 1.41}, "agreement": "The slab's 3 methods with dispersion agree on the sign, and span 0.50 eV, or 55% of r²SCAN+rVV10's value."}, {"quantity": "barrier, from the bound precursor to the saddle", "eV": {"r²SCAN+rVV10": 1.35, "optB88-vdW": 1.66, "rev-vdW-DF2": 1.77}, "agreement": "The slab's 3 methods with dispersion span 0.42 eV, or 31% of r²SCAN+rVV10's value."}, {"quantity": "reaction energy with all the products on the surface, from the layer and the gas apart", "eV": {"r²SCAN+rVV10": -0.49, "optB88-vdW": -0.06, "rev-vdW-DF2": 0.19}, "agreement": "The slab's 3 methods with dispersion disagree on the sign, and span 0.68 eV, or 139% of r²SCAN+rVV10's value."}], "states": [{"state": "the reaction's top", "energy_eV": 0.91, "lengths_Å": {"Mo265–N192": 3.0, "Cl268–Ti133": 3.02, "Mo265–Cl268": 2.44, "N192–Ti133": 2.32}, "height_of_its_Mo_above_the_undisturbed_layer's_highest_heavy_atom_Å": -3.9, "bonded_neighbours_Å": {"Ti133": "N146 2.08, N151 2.12, N145 2.14, N113 2.21, N150 2.23, N192 2.32", "N192": "N191 1.29, N193 1.37, Ti133 2.32", "Mo265": "O266 1.81, O267 1.87, Cl269 2.31, Cl268 2.44, N151 2.50", "Cl268": "Mo265 2.44, Ti121 2.96"}, "bader_charges_e": {"Ti133": 1.97, "N192": -0.27, "Mo265": 1.94, "Cl268": -0.61}, "moments_muB": {"cell": 0.47, "Ti133": -0.04, "N192": 0.0, "Mo265": 0.39, "Cl268": 0.03}, "work_function_eV": 3.97, "dipole_e_Å": -1.48}, {"state": "the products on the surface", "energy_eV": -0.49, "lengths_Å": {"Mo265–N192": 2.29, "Cl268–Ti133": 2.45, "Mo265–Cl268": 3.33, "N192–Ti133": 2.31}, "height_of_its_Mo_above_the_undisturbed_layer's_highest_heavy_atom_Å": -4.1, "bonded_neighbours_Å": {"Ti133": "N151 2.13, N146 2.13, N145 2.21, N150 2.24, N192 2.31, N113 2.43, Cl268 2.45", "N192": "N191 1.32, N193 1.40, Mo265 2.29, Ti133 2.31", "Mo265": "O266 1.86, O267 1.86, N151 2.18, N192 2.29, N193 2.37, Cl269 2.38", "Cl268": "Ti127 2.37, Ti133 2.45"}, "bader_charges_e": {"Ti133": 1.9, "N192": -0.38, "Mo265": 1.86, "Cl268": -0.56}, "work_function_eV": 3.92, "dipole_e_Å": -1.44}], "notes_on_the_results": {"doubts": ["Its saddle wasn't followed down to the reactants and the products."]}}, {"sort": "the whole precursor's entry between the inhibitors, to bind there", "equation": "MoO₂Cl₂ → MoO₂Cl₂*, between the inhibitors"}], "rates": {"celsius": [250, 400, 550], "gas_pressure_Pa": 10, "log10_collisions_with_a_site_per_second": [4.2, 4.2, 4.1], "the_whole_molecule": {"vibrations": "estimated", "entropy_of_adsorption_J_per_mol_K_at_400_C_and_1_bar": -163, "desorption": {"log10_rate_constant_per_second": {"r²SCAN+rVV10": ["at once", "at once", "at once"], "rev-vdW-DF2": ["at once", "at once", "at once"], "optB88-vdW": [12.9, "at once", "at once"]}}, "log10_share_of_sites_taken_if_it_did_not_react": {"r²SCAN+rVV10": [-9.4, -10.1, -10.5], "rev-vdW-DF2": [-10.0, -10.6, -10.9], "optB88-vdW": [-8.7, -9.5, -10.1], "spread": [1.3, 1.1, 0.8]}}, "reactions": [{"equation": "[C₆H₄N₃]* + MoO₂Cl₂ → Cl* + [C₆H₄N₃]MoO₂Cl*, where the inhibitor's group is in square brackets", "note": "By r²SCAN+rVV10 at 400 °C its product mostly falls back, so its rate rests on the assumed further step, and would be higher if that is quicker.", "vibrations": "estimated", "over_its_transition_state_from_the_bound_molecule": {"log10_prefactor_per_second_at_400_C": 10.5, "log10_rate_constant_per_second": {"r²SCAN+rVV10": [-2.3, 0.6, 2.4], "rev-vdW-DF2": [-6.4, -2.6, -0.2], "optB88-vdW": [-5.3, -1.8, 0.5], "spread": [4.1, 3.2, 2.6]}}, "log10_rate_per_site_per_second_if_it_were_the_only_reaction": {"r²SCAN+rVV10": [-11.7, -11.8, -12.4], "rev-vdW-DF2": [-17.4, -16.9, -16.6], "optB88-vdW": [-15.0, -15.0, -15.0], "spread": [5.7, 5.1, 4.2]}}, {"equation": "MoO₂Cl₂ → MoO₂Cl₂*, between the inhibitors"}]}}, "run_times": ["annealing of the layer with the learned potential PET-MAD and D3(BJ), 2 runs (264 to 277 atoms): 977 to 1,432 s each on 16 vCPUs (AMD EPYC).", "search for the precursor's poses on the layer with the learned potential PET-MAD and D3(BJ) (282 atoms): 804 s on 32 vCPUs (Intel Xeon).", "search for the precursor's reaction in the layer with the learned potential PET-MAD and D3(BJ), 2 runs (282 atoms): 2,042 to 2,236 s each on 32 vCPUs (Intel Xeon).", "r²SCAN+rVV10 relaxation of a molecule in the DFT code, with the learned potential PET-MAD choosing the steps (5 atoms): 22 s on 8 vCPUs (AMD EPYC).", "r²SCAN+rVV10 single point of a molecule in the DFT code, with a search for lower electronic states (5 atoms): 33 s on 8 vCPUs (AMD EPYC).", "r²SCAN+rVV10 relaxation, with the learned potential PET-MAD choosing the steps, 14 runs (269 to 282 atoms): 84 to 1,080 s each on 32 vCPUs (AMD EPYC, Intel Xeon).", "anneals by molecular dynamics, and relaxations with a learned potential, and not DFT, 7 runs (269 to 282 atoms): 99 to 281 s each on one shared H100.", "r²SCAN+rVV10 single point, with a search for lower electronic states, 16 runs (264 to 282 atoms): 457 to 1,787 s each on 32 vCPUs (AMD EPYC, Intel Xeon).", "r²SCAN+rVV10 search for a saddle in the DFT code, with the learned potential PET-MAD choosing the steps, 7 runs (269 to 282 atoms): 454 to 5,355 s each on 32 vCPUs (AMD EPYC, Intel Xeon).", "rev-vdW-DF2 single point, with a search for lower electronic states, 13 runs (264 to 282 atoms): 228 to 1,899 s each on 32 vCPUs (AMD EPYC, Intel Xeon).", "optB88-vdW single point, with a search for lower electronic states, 13 runs (264 to 282 atoms): 273 to 1,775 s each on 32 vCPUs (AMD EPYC, Intel Xeon).", "rev-vdW-DF2 single point of a molecule in the DFT code, with a search for lower electronic states (5 atoms): 16 s on 8 vCPUs (AMD EPYC).", "optB88-vdW single point of a molecule in the DFT code, with a search for lower electronic states (5 atoms): 15 s on 8 vCPUs (AMD EPYC).", "search for the precursor's poses on the layer with the learned potential PET-MAD and D3(BJ) (269 atoms): 1,601 s on 16 vCPUs (AMD EPYC).", "search for the precursor's reaction in the layer with the learned potential PET-MAD and D3(BJ), 2 runs (269 atoms): 7,955 to 8,545 s each on 16 vCPUs (AMD EPYC).", "r²SCAN+rVV10 relaxation, with the learned potential PET-MAD choosing the steps, 2 runs (264 atoms): 120 to 1,651 s each on 16 vCPUs (AMD EPYC, Intel Xeon).", "r²SCAN+rVV10 held relaxation, with the learned potential PET-MAD choosing the steps, 2 runs (269 atoms): 212 to 553 s each on 32 vCPUs (AMD EPYC, Intel Xeon)."]}